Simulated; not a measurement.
{"step": "CH3NCH2* → CH3NCH* + H*", "face": "RuAl(100)", "about": "Part of a network of reactions for the thermal atomic layer deposition of RuAl on itself. The slab was cut from the crystal at rev-vdW-DF2's lattice (a = 2.993 Å), and is 8.8 Å thick, with its lowest 57% of atoms held and Al outermost. In rev-vdW-DF2 it had the lowest surface energy of 8 endings of 5 low-index faces that aren't polar, each in its smallest cell, at chemical potentials midway between those of the film's equilibria with its two neighbouring solids. In rev-vdW-DF2's tests of this slab with Cl, CO and an adatom, a finer k-mesh than the energies' moved an energy of adsorption by up to 0.02 eV (0.9%), a wider cell (where the site was the same) by 0.02 eV (0.9%), and more held layers by 0.02 eV (1.2%), where the percentages are of those energies' mean size.", "method": "Plane-wave PAW DFT in our DFT code. rev-vdW-DF2 made the structures and vibrations, from starts that learned potentials proposed, and r²SCAN+rVV10, optB88-vdW and RPBE are single points on those structures. optB88-vdW is close kin to rev-vdW-DF2, so their agreement shows little, and RPBE has no dispersion, so it binds large fragments too weakly. A star marks what is adsorbed. Each fragment is alone in its cell on a clean face, where a film that grows is crowded and rough. Energies are electronic, with no zero-point energy unless they say so. The slab is Al48Ru36, with its lowest 48 atoms held, in a cell of 1.07 nm² by 25 Å, with a dipole correction. Its k-mesh is 2×2 shifted for structures and 3×3 for energies, which are extrapolated from a Gaussian smearing of 0.2 eV. Each energy had a search for lower electronic states. rev-vdW-DF2's also tested for a magnet, and the other methods have spin only where it found one. Wavenumbers are with the slab held still, so by the reduced mass the stretch of a bond to one of its atoms is too low, by up to about half where that atom is much the lighter. Reactants and products are each at their lowest found, and apart, from runs that aren't among those timed here. Free molecules and solids were relaxed in rev-vdW-DF2 too, in cells and meshes of their own, and each method has one cutoff for them and the slab. Atoms count as bonded within 1.22 times the sum of their covalent radii plus 0.1 Å, and hollows of different stacking aren't told apart.", "search": "The learned potential PET-MAD began 18 scans and 40 guesses with the bonds half made, and refined the lowest, which it also tried at 24 other places. Another learned potential climbed from 32 copies of the lowest tops. DFT tried 2 of the lowest paths, and a lower one may exist. Moves between sites and conformers are taken to be faster than the step. One calculator jumped between all these structures, which is the likely cause of any warning on its trajectory's energy.", "known_errors": ["Against 15 barriers of small molecules on Ru, Rh, Ir and NiAl, derived from measurements (three are those of functionals that match molecular beams, one of them RPBE), the mean absolute error was 0.41 eV (46% of the mean size) in rev-vdW-DF2, 0.50 (55%) in r²SCAN+rVV10, 0.35 (39%) in optB88-vdW and 0.16 (18%) in RPBE. On average rev-vdW-DF2 put the 7 from the gas 0.56 eV (77%) too low, the 5 splittings on the surface 0.29 eV (31%) too low and the 3 recombinations 0.28 eV (22%) too high. In rev-vdW-DF2, 29 differences between them of over 0.2 eV (0.87 on average) were 58% off, and 86% had the right sign. So rev-vdW-DF2 missed our pass mark (0.2 eV and 25%, with differences under 50% off and 85% right in sign). RPBE met it. Trends between faces are barely tested. No measured case had a halogen, a precursor or a large ligand, or was on Mo or a silicide.", "A random 162 steps were searched again on PET-MAD alone, about three times as hard and from another seed. In rev-vdW-DF2 its top was over 0.1 eV lower (about 14% of a typical barrier) in 24, and that much higher in 11. Only 10 of the lower ones were converged saddles that lead to the products, and those were at most 0.5 eV lower.", "As a test of the program alone, VASP made r²SCAN+rVV10 single points on the same structures for 1099 steps of smaller fragments without spin. Its barriers differed from our DFT code's by a mean 0.004 eV (0.6% of their mean size), and by at most 0.03."], "outcome": "The top is a saddle that was converged on DFT's forces, with a negative curvature along its mode. DFT relaxations from its two sides gave the structures before and after it. Those could stop at 0.05 eV/Å, so either may be a shelf and no true minimum.", "top_above_the_reactants_eV": {"rev-vdW-DF2": 0.51, "r²SCAN+rVV10": 0.56, "optB88-vdW": 0.5, "RPBE": 0.45, "range": "0.11 eV, 22% of their mean size (0.06 eV without RPBE)"}, "top_above_the_free_molecule_eV": {"rev-vdW-DF2": -1.13, "r²SCAN+rVV10": -1.0, "optB88-vdW": -1.22, "RPBE": -0.45, "range": "0.77 eV, 81% of their mean size (0.22 eV without RPBE)", "signs": "agree"}, "reaction_energy_eV": {"rev-vdW-DF2": 0.14, "r²SCAN+rVV10": 0.22, "optB88-vdW": 0.08, "RPBE": -0.02, "range": "0.24 eV, 209% of their mean size (0.14 eV without RPBE)", "signs": "too near zero to tell"}, "rates": {"about": "By transition-state theory, at kT/h over the highest in free energy of the top and the two sides, with no tunnelling, diffusion or count of equivalent paths. Where two fragments meet, a constant is per site, and is to be multiplied by both coverages. The adsorbate's atoms vibrate harmonically on a rigid slab, with imaginary modes and those under 50 cm⁻¹ raised to that, which understates the entropy of what is loosely bound.", "°C": [200, 300, 400], "forward": {"rev-vdW-DF2_zero_point_change_to_the_top_eV": -0.15, "rev-vdW-DF2_prefactor_over_the_top_at_300_°C_per_s": "1.7e+13", "log10_rate_constant_per_s": {"rev-vdW-DF2": [9.3, 10.1, 10.6], "r²SCAN+rVV10": [8.8, 9.6, 10.2], "optB88-vdW": [9.4, 10.1, 10.6], "RPBE": [9.9, 10.5, 11.0], "range": [1.1, 0.9, 0.8], "range_without_RPBE": [0.6, 0.5, 0.4]}}, "backward": {"rev-vdW-DF2_zero_point_change_to_the_top_eV": -0.04, "rev-vdW-DF2_prefactor_over_the_top_at_300_°C_per_s": "4.5e+12", "log10_rate_constant_per_s": {"rev-vdW-DF2": [9.1, 9.8, 10.2], "r²SCAN+rVV10": [9.4, 10.0, 10.4], "optB88-vdW": [8.6, 9.3, 9.8], "RPBE": [8.0, 8.9, 9.4], "range": [1.4, 1.1, 1.0], "range_without_RPBE": [0.8, 0.7, 0.6]}}, "from_the_gas": {"about": "Of an ideal gas that is trapped at every collision, and then either leaves or takes this step, on 15 sites a nm².", "collisions_per_site_and_s_at_10_Pa": [12000.0, 11000.0, 10000.0], "log10_chance_per_collision": {"rev-vdW-DF2": [0.0, 0.0, 0.0], "r²SCAN+rVV10": [0.0, 0.0, 0.0], "optB88-vdW": [0.0, 0.0, 0.0], "RPBE": [0.0, -0.2, -0.5], "range": [0.0, 0.2, 0.5], "range_without_RPBE": [0.0, 0.0, 0.0]}}}, "in_rev-vdW-DF2": {"apart": {"CH3NCH2*": "C to 1 Al; N to 2 Al", "CH3NCH*": "C to 1 Al; N to 1 Al", "H*": "H to 1 Al"}, "along_the_path": {"before": {"eV_against_the_top_on_the_structures_mesh": -0.48, "parting_C1–H3_Å": 1.12, "bonded": "C to 1 Al; N to 1 Al"}, "top": {"eV_against_the_top_on_the_structures_mesh": 0.0, "parting_C1–H3_Å": 1.63, "bonded": "C to 1 Al; H to 1 Al; N to 1 Al"}, "after": {"eV_against_the_top_on_the_structures_mesh": -0.36, "parting_C1–H3_Å": 3.05, "bonded": "C to 1 Al; H to 1 Al; N to 1 Al"}}, "at_the_top": {"bonds_to_the_slab_Å": {"C1–Al(s)": [2.05], "H3–Al(s)": [1.79], "N4–Al(s)": [1.95]}, "own_bonds_Å": {"C1–H2": 1.11, "C1–N4": 1.35, "N4–C5": 1.46, "C5–H6": 1.1, "C5–H7": 1.11, "C5–H8": 1.1}, "bader_charge_e": -1.6, "bader_charges_e": {"C1": -0.05, "H2": 0.01, "H3": -0.51, "N4": -1.37, "C5": 0.33, "H6": 0.01, "H7": -0.01, "H8": -0.01}, "work_function_eV": {"clean": 3.36, "with_it": 3.45}, "largest_move_of_a_slab_atom_Å": 0.21, "wavenumbers_cm-1": "713i 90 117 166 208 256 368 402 630 820 824 974 1079 1102 1232 1251 1366 1406 1428 1438 2867 2905 2947 2991", "structure_Å": "C1 0.00 0.00 1.97; H2 -0.36 0.29 2.98; H3 0.52 1.52 1.72; N4 1.02 -0.88 1.97; C5 1.85 -1.02 3.16; H6 1.25 -0.91 4.08; H7 2.64 -0.24 3.17; H8 2.35 -2.00 3.17; Al(s) -0.96 0.04 0.16; Al(s) 0.68 2.41 0.16; Al(s) 1.45 -1.55 0.19"}}, "notes": ["No barrier was sought between the gas and its adsorbed state."], "run_times": ["a search for a fragment's poses with the learned potential PET-MAD (92 atoms): 657 s on 16 vCPUs (AMD EPYC).", "a search for a step's saddles with the learned potential PET-MAD (92 atoms): 1,220 s on 16 vCPUs (AMD EPYC).", "rev-vdW-DF2 search for a saddle and its ends in our DFT code, with the learned potential PET-MAD choosing the steps, 2 runs (92 atoms): 377 to 426 s each on 16 vCPUs (AMD EPYC).", "rev-vdW-DF2 relaxation of a slab in our DFT code (84 atoms): 28 s on 16 vCPUs (AMD EPYC).", "rev-vdW-DF2 single point on a slab in our DFT code, with a search for lower electronic states, 3 runs (84 to 92 atoms): 19 to 270 s each on 16 vCPUs (AMD EPYC).", "r²SCAN+rVV10 single point on a slab in our DFT code, with a search for lower electronic states, 2 runs (84 to 92 atoms): 89 to 141 s each on 16 vCPUs (AMD EPYC).", "optB88-vdW single point on a slab in our DFT code, with a search for lower electronic states, 2 runs (84 to 92 atoms): 42 to 57 s each on 16 vCPUs (AMD EPYC).", "RPBE single point on a slab in our DFT code, with a search for lower electronic states, 2 runs (84 to 92 atoms): 21 to 47 s each on 16 vCPUs (AMD EPYC).", "searches for saddles and their ends with a learned potential, and not DFT (92 atoms): 44 s on one shared H100.", "rev-vdW-DF2 force constants of an adsorbate by finite differences in our DFT code, 2 runs (92 atoms): 355 to 395 s each on 16 vCPUs (AMD EPYC)."]}